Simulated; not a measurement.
{"formula": "PuCuAsO", "space_group": "P4/nmm", "property": "band gap", "method": {"name": "HSE06, without phonons or spin–orbit coupling", "program": "dft", "known_error": "In our tests HSE06 left no gap in two magnets that are measured to have one of about 1 eV or more."}, "notes": ["The calculation keeps the crystal's symmetry, so it could miss a gap that needs orbitals or charges to order, or atoms to pair.", "The remaining notes are on the crystal's structure and ground state.", "A partly filled 5f shell has several states in r²SCAN, and a calculation can end in one that is up to 0.1 eV per atom above the lowest, with another gap and another ranking of the magnetic orders. In our tests, r²SCAN's volumes for metals with moments on plutonium ran from 6% too small to 10% too large.", "The ground state's moments on plutonium are the spins alone, without the orbital moments that spin–orbit coupling brings. The real moments on plutonium, and their order, may be quite different, and in many such metals they vanish.", "DFT can miss strong correlation in the 5f bands of plutonium, so the real states at the Fermi level may be quite different.", "r²SCAN can give a metal moments that are too large, or that the real one lacks, and can choose the wrong order."], "caution": "Some of these results are doubtful; see the notes after them.", "values": {"band_gap_eV": 0.0}, "structure": {"origin_choice": 2, "cell": {"a": 3.886, "c": 8.464}, "sites": [["Pu", "2c", 0.25, 0.25, 0.3514], ["Cu", "2a", 0.75, 0.25, 0], ["As", "2c", 0.25, 0.25, 0.8248], ["O", "2b", 0.75, 0.25, 0.5]], "relaxed_in": "r²SCAN", "starting_structure": "a calculated one from the Alexandria database"}, "ground_state": {"method": "r²SCAN", "program": "dft", "energy_above_hull_meV_per_atom": 0, "band_gap_eV": 0.0, "band_gap_with_spin_orbit_eV": 0.0, "magnetic_order": "ferromagnetic", "kind_of_order_is_decided_in_this_method": false}, "notes_on_the_results": {"notes": ["Neither spin has a gap at the Fermi level in HSE06.", "HSE06's state is the lower of two that were found with the d or f orbitals filled differently, by 3 meV per atom.", "The remaining notes are on the crystal's structure and ground state.", "The magnetic order is undecided, since the lowest states are too close to rank with confidence.", "A distortion to a lower symmetry shifts atoms by up to 0.03 Å, which is averaged out in the structure that is given."]}, "run_times": {"this_property": ["HSE06 single point with band energies, 2 runs (8 atoms, 147 k-points, bands at 15 k-points, spin-polarised): 55 min to 2.4 h each on 16 vCPUs (Intel Xeon).", "PBEsol+U single point, 4 runs (8 atoms, 18 k-points, spin-polarised): 17 to 60 s each on 4 vCPUs (Intel Xeon), summing to 2.0 min.", "PBEsol+U search for the lowest filling of the orbitals (8 atoms, 18 k-points, spin-polarised, light settings): 6.2 min on 4 vCPUs (Intel Xeon).", "HSE06 single point with band energies, with its SCF unconverged, 4 runs (8 atoms, 147 k-points, bands at 15 k-points, spin-polarised): 1.7 to 2.9 min each on 16 vCPUs (Intel Xeon), summing to 8.9 min.", "Together these used 55 vCPU-hours."]}}